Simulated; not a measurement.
{"formula": "La2Pd4Sn3Bi", "space_group": "P-4m2", "property": "Mössbauer parameters", "of": {"nucleus": "119Sn"}, "method": {"name": "r²SCAN", "program": "dft", "known_error": "In our tests its isomer shifts missed 27 measured ones by 0.12 mm/s on average, and its splittings were typically a quarter off, and too large for tin(II)."}, "notes": ["The parameters are for atoms at rest. Velocities are for the γ ray of 23.87 keV. The splitting has the sign of eQVzz, for the excited level's tabulated quadrupole moment Q of −132 mb (Stone, IAEA, INDC(NDS)-0833, 2021). A site's number counts its element's sites in the structure's order.", "The isomer shift is against CaSnO₃ or SnO₂, from the density at the nucleus by a straight line that is fitted to the measured shifts of 27 sites. How well it ranks similar crystals hasn't been tested.", "Spin–orbit coupling is left out, which can move the gradients at and beside Sn and Bi. In our tests it moved some heavy elements' by next to nothing, and Bi's in Bi₂Se₃ by over half."], "values": {"sites": {"Sn1": {"isomer_shift_mm_per_s": 2.03, "quadrupole_splitting_mm_per_s": 1.22, "Vzz_1e21_V_per_m2": -14.7, "asymmetry": 0, "Vzz_axis": "along c"}, "Sn2": {"isomer_shift_mm_per_s": 1.69, "quadrupole_splitting_mm_per_s": 0.05, "Vzz_1e21_V_per_m2": -0.62, "asymmetry": 0.16, "Vzz_axis": "at right angles to c"}}, "mean_isomer_shift_mm_per_s": 1.8}, "structure": {"cell": {"a": 4.659, "c": 10.767}, "sites": [["La", "2g", 0, 0.5, 0.237], ["Pd", "1a", 0, 0, 0], ["Pd", "1b", 0.5, 0.5, 0], ["Pd", "2g", 0, 0.5, 0.6365], ["Sn", "1c", 0.5, 0.5, 0.5], ["Sn", "2g", 0, 0.5, 0.8785], ["Bi", "1d", 0, 0, 0.5]], "relaxed_in": "r²SCAN", "starting_structure": "a calculated one from the Alexandria database"}, "ground_state": {"method": "r²SCAN", "program": "dft", "energy_above_hull_meV_per_atom": 55, "magnetic_order": "none"}, "notes_on_the_results": {"notes": ["By Löwdin's projections, Sn1's valence shell holds 1.48 s and 2.77 p electrons, of which the p orbital along the axis of Vzz holds 1.09 electrons, and the two across it 0.84 each on average; Sn2's valence shell holds 1.37 s and 2.94 p electrons, of which the p orbital along the axis of Vzz holds 0.99 electrons, and the two across it 0.98 each on average. These counts move charge from anions to cations, so they compare only between sites with like neighbours, and to about 0.03 electron. In our tests such counts followed large changes of a gradient, but not always those of about 10%. In a few test crystals an s electron was worth about +3.6 mm/s of shift, and a p electron −0.4."]}, "run_times": {"this_property": ["r²SCAN single point with electric field gradients (10 atoms, 1,620 k-points): 40 s on 16 vCPUs (AMD EPYC).", "r²SCAN single point with electric field gradients (10 atoms, 784 k-points): 65 s on 4 vCPUs (AMD EPYC).", "r²SCAN single point (10 atoms, 384 k-points): 42 s on 4 vCPUs (AMD EPYC).", "Together these used 18 vCPU-minutes."]}}